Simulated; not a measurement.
{"material": "P6/mmm YCo₅(10-10) on I4₁/amd YSi₂(101)", "family": "joints between two conductors", "design": {"substrate": "YSi2", "film": "YCo5", "fit": 1}, "method": "One abrupt interface between two stoichiometric slabs in vacuum, at 0 K, with the film strained to the substrate. Indices are on the axes of each space group's standard setting. Each crystal was relaxed beforehand in r²SCAN+rVV10 in VASP. The learned potential PET-MAD ranked its faces and endings, and with D3 chose the arrangement, and but for magnetic metals and some other magnets set the film's thinning and inner displacements and each slab's far face, which DFT holds as they are. r²SCAN+rVV10 in our DFT code (PAW, 480 eV, dipole correction) relaxed up to 6 Å on each side of the interface, and the same atoms of each slab alone, for up to three pairs of endings. The values are those of the pair with the highest work of separation less the cost of its two cuts, which is the potential's less what the bare slabs gain in DFT.", "check_against_measurements": {"summary": "The works were compared with published values for 30 pairs. The 6 pairs of solid elements, whose values rest on estimated surface energies, were 0.27 J/m² off (root mean square), but the 24 of a metal on a carbide, nitride or boride, mostly measured as liquid drops and then raised by 28% (the median by which the solid metals' calculated surface energies exceed their liquids' measured surface tensions), were 1.3 J/m² too high on average, and their differences hardly beat predicting none (1.15 against 1.26 J/m²). The work functions of 41 faces, nearly all of elements, were 0.31 eV off, and 0.11 eV too low on average. Works between other compounds, and the distance, are unchecked. About a fifth of the library was added after this comparison: most of its magnets, ordered alloys and semimetals, every crystal of over 24 atoms, and those with Pr, Nd or a noble gas.", "properties": {"work of separation": {"bar": "missed, with an error in a change of 1.18 J/m², against a bar of 0.45 and 1.44 for predicting no change", "least_change_taken_as_resolved": "1.45 J/m²"}, "contact potential": {"bar": "missed, with an error in a change of 0.41 eV, against a bar of 0.30 and 0.82 for predicting no change", "least_change_taken_as_resolved": "0.45 eV"}}}, "warnings": ["r²SCAN often makes a magnetic metal's moments too large, as it may YCo₅'s.", "Nothing tests how far the two crystals would react in time, or whether this interface could be grown. Other faces, endings or oxygen contents can give very different values."], "caution": "Some of these results are doubtful; see the notes after them.", "substrate": {"formula": "YSi2", "space_group": "I4_1/amd", "lattice_lengths_A": [3.953, 3.953, 14.593], "face": "(101)", "cells_in_the_ending": 1, "outer_planes_before_relaxing": "Si, Si at 0.3 Å, Si at 1.0 Å, Y at 1.6 Å", "on_the_relaxed_bare_face": "each element's outermost atom lies at a depth of 0.0 Å for Si and 1.5 Å for Y", "bare_work_function_eV": 4.74}, "film": {"formula": "YCo5", "space_group": "P6/mmm", "lattice_lengths_A": [4.921, 4.921, 3.888], "face": "(10-10)", "cells_in_the_ending": 1, "outer_planes_before_relaxing": "Co, Co₂ at 0.7 Å, Co at 1.4 Å, YCo at 2.8 Å", "on_the_relaxed_bare_face": "each element's outermost atom lies at a depth of 0.0 Å for Co and 2.7 Å for Y", "note": "The lattice lengths are the unstrained crystal's, and the bare levels the strained film's.", "bare_work_function_eV": 4.91}, "fit": "3 cells of YCo₅(10-10) on 2 of YSi₂(101), with [0001] along [010], in 59.8 Å² and 102 atoms; the film is strained by +2.4% and +1.7% in the plane and −2.2% along its normal", "values": {"work_of_separation_J_per_m2": 3.51, "shortest_distance_across_A": 2.21, "contact_potential_eV": 0.17}, "standard_errors": {}, "definitions": {"work_of_separation_J_per_m2": "The energy to part the interface into two relaxed slabs, with the film still strained.", "shortest_distance_across_A": "The shortest distance between an atom of the substrate and one of the film.", "contact_potential_eV": "The film's work function less the substrate's, on the bare faces that join."}, "search": ["the learned potential PET-MAD, with D3's dispersion, relaxed 48 placings of 6 pairs of endings, and has a work of separation of 4.36 J/m² for this one", "YSi₂ ends, before relaxing and in one cell of its face, in Si, Si at 0.3 Å, Si at 1.0 Å, Y at 1.6 Å", "YCo₅ ends, before relaxing and in one cell of its face, in Co, Co₂ at 0.7 Å, Co at 1.4 Å, YCo at 2.8 Å", "the potential has no spin, and was given Ni in place of Co", "in the search, magnetic YCo₅ kept its bulk's structure throughout"], "other_endings": ["in the same DFT with YSi₂ ending in Si, Y at 0.6 Å, Y at 1.6 Å, Si at 2.2 Å, which ranks 0.27 J/m² behind: contact potential +1.32 eV and work of separation 3.24 J/m², with a bare work function of 3.59 eV for YSi₂ and Co–Si nearest across (its joined cell's furthest atom, of Y, moved 0.97 Å)", "in the same DFT with YSi₂ ending in Y, Si at 0.6 Å, Si at 1.3 Å, Si at 1.6 Å, which ranks 0.83 J/m² behind: contact potential +2.04 eV and work of separation 2.76 J/m², with a bare work function of 2.86 eV for YSi₂ and Co–Si nearest across (its joined cell's furthest atom, of Si, moved 1.39 Å; less sure, for a rearranged joined cell and the start of a reaction or of mixing)"], "bonding": "shortest distance across 2.21 Å (Co–Si, the film's atom first); contacts within 1.17 times their covalent radii and 0.7 Å of both atoms' shortest: Co–Si 46.9 per nm² at 2.21–2.77 Å, Co–Y 3.3 per nm² at 2.84–3.05 Å", "magnetism": ["bulk YCo₅ is ferromagnetic, with 0.5 µB on Y (opposed) and 1.7 to 1.8 µB on Co and 7.8 µB for each formula unit, which came lowest from 10 collinear starts in VASP's r²SCAN before it was relaxed, by 117 meV for each magnetic atom; longer and non-collinear orders weren't tried, and the real crystal's may differ", "in our DFT code's spheres, which differ from VASP's, its magnetic atoms nearest the interface have 1.0 to 2.0 µB on Co, against 2.0 to 2.1 µB on Co at the bare face; inside the slab they have 1.9 µB on Co", "with spins started as in the bulk, the joined cell has 71.5 µB, and its parts 75.5"], "moments_of_the_structures_atoms_bohr_magnetons": [0.0, -0.0, -0.0, 0.0, 0.0, 0.0, -0.0, -0.0, -0.0, 0.0, -0.0, 0.0, 0.0, 0.01, 0.0, 0.0, -0.0, 0.0, -0.0, -0.01, 0.01, -0.01, -0.03, -0.02, 0.0, -0.0, 0.0, -0.0, 0.0, -0.0, 0.0, 0.0, 0.0, 0.0, 0.0, 0.0, 0.0, -0.0, 0.0, 0.0, 0.0, -0.0, -0.01, 0.01, 0.01, -0.01, -0.02, -0.0, -0.19, 1.98, 1.79, 1.87, 1.87, 1.85, -0.22, 1.91, 1.87, 1.91, 1.85, 1.89, -0.2, 1.93, 1.85, 1.71, 1.97, 1.57, -0.2, 1.98, 1.78, 1.86, 1.87, 1.85, -0.23, 1.91, 1.88, 1.87, 1.9, 1.86, -0.19, 1.95, 1.68, 1.96, 1.24, 1.04, -0.2, 1.99, 1.79, 1.86, 1.86, 1.85, -0.22, 1.9, 1.86, 1.86, 1.87, 1.8, -0.19, 1.86, 1.44, 1.92, 1.41, 1.45], "structure": {"cell_A": [[3.953, 0.0, 0.0], [0.0, 15.119, 0.0], [0.0, 0.0, 40.32]], "symbols": "Si Y Y Si Si Si Si Y Y Si Si Si Si Y Y Si Si Si Si Y Y Si Si Si Si Y Y Si Si Si Si Y Y Si Si Si Si Y Y Si Si Si Si Y Y Si Si Si Y Co Co Co Co Co Y Co Co Co Co Co Y Co Co Co Co Co Y Co Co Co Co Co Y Co Co Co Co Co Y Co Co Co Co Co Y Co Co Co Co Co Y Co Co Co Co Co Y Co Co Co Co Co", "substrate_atoms": 48, "positions_from_the_learned_potential_A": [[3.95, 1.36, 6.89], [1.97, 3.44, 7.59], [3.95, 7.31, 8.46], [3.95, 1.95, 9.13], [3.95, 4.28, 9.66], [1.98, 5.5, 9.94], [0.0, 0.2, 10.67], [1.97, 2.62, 11.31], [-0.0, 6.1, 12.22], [0.0, 0.91, 12.86], [-0.0, 3.22, 13.49], [1.98, 4.43, 13.82], [1.98, 6.74, 14.44], [1.98, 1.55, 15.09], [-0.0, 5.07, 16.04], [1.96, 7.38, 16.72], [0.02, 2.09, 17.2], [1.98, 3.41, 17.42], [1.95, 5.7, 18.4], [2.04, 0.48, 18.78], [3.93, 3.8, 19.52], [3.45, 5.48, 21.66], [3.14, 0.25, 21.59], [1.85, 2.45, 21.14], [1.98, 8.92, 6.89], [3.95, 11.0, 7.59], [1.97, 14.87, 8.46], [1.97, 9.51, 9.13], [1.98, 11.84, 9.66], [0.0, 13.06, 9.94], [1.98, 7.76, 10.67], [3.95, 10.18, 11.31], [1.98, 13.66, 12.22], [1.98, 8.47, 12.86], [1.98, 10.78, 13.49], [-0.0, 11.99, 13.82], [-0.0, 14.3, 14.44], [-0.0, 9.11, 15.09], [1.98, 12.63, 16.04], [0.03, 14.86, 16.72], [1.99, 9.72, 17.36], [0.02, 11.0, 17.67], [0.09, 13.25, 18.53], [3.91, 8.0, 18.96], [2.06, 11.39, 19.98], [0.97, 13.96, 20.91], [1.85, 7.72, 21.12], [0.09, 9.88, 21.62], [3.8, 12.66, 33.43], [1.82, 0.06, 33.43], [3.8, 0.06, 32.04], [1.82, 13.92, 31.35], [1.82, 11.4, 31.35], [3.8, 12.66, 30.65], [3.8, 0.06, 29.26], [1.82, 12.66, 29.26], [3.8, 12.66, 27.88], [1.82, 11.4, 27.18], [1.82, 13.92, 27.18], [3.8, 10.14, 26.49], [3.8, 12.66, 25.1], [1.82, 0.06, 25.1], [3.8, 0.06, 23.71], [1.82, 13.92, 23.01], [1.82, 11.4, 23.01], [3.8, 12.66, 22.32], [3.8, 7.62, 33.43], [1.82, 10.14, 33.43], [3.8, 10.14, 32.04], [1.82, 8.88, 31.35], [1.82, 6.36, 31.35], [3.8, 7.62, 30.65], [3.8, 10.14, 29.26], [1.82, 7.62, 29.26], [3.8, 7.62, 27.88], [1.82, 6.36, 27.18], [1.82, 8.88, 27.18], [3.8, 5.1, 26.49], [3.8, 7.62, 25.1], [1.82, 10.14, 25.1], [3.8, 10.14, 23.71], [1.82, 8.88, 23.01], [1.82, 6.36, 23.01], [3.8, 7.62, 22.32], [3.8, 2.58, 33.43], [1.82, 5.1, 33.43], [3.8, 5.1, 32.04], [1.82, 3.84, 31.35], [1.82, 1.32, 31.35], [3.8, 2.58, 30.65], [3.8, 5.1, 29.26], [1.82, 2.58, 29.26], [3.8, 2.58, 27.88], [1.82, 1.32, 27.18], [1.82, 3.84, 27.18], [3.8, 0.06, 26.49], [3.8, 2.58, 25.1], [1.82, 5.1, 25.1], [3.8, 5.1, 23.71], [1.82, 3.84, 23.01], [1.82, 1.32, 23.01], [3.8, 2.58, 22.32]], "relaxed_positions_A": [[3.95, 1.36, 6.89], [1.97, 3.44, 7.59], [3.95, 7.31, 8.46], [3.95, 1.95, 9.13], [3.95, 4.28, 9.66], [1.98, 5.5, 9.94], [0.0, 0.2, 10.67], [1.97, 2.62, 11.31], [0.0, 6.1, 12.22], [0.0, 0.91, 12.86], [0.0, 3.22, 13.49], [1.98, 4.43, 13.82], [1.98, 6.74, 14.44], [1.98, 1.55, 15.09], [0.0, 5.07, 16.04], [1.96, 7.41, 16.72], [0.0, 2.19, 17.22], [1.97, 3.47, 17.5], [1.96, 5.79, 18.46], [2.0, 0.54, 18.7], [3.93, 3.92, 19.57], [3.88, 5.48, 22.06], [2.28, 0.15, 21.45], [1.92, 2.46, 21.18], [1.98, 8.92, 6.89], [3.95, 11.0, 7.59], [1.97, 14.87, 8.46], [1.97, 9.51, 9.13], [1.98, 11.84, 9.66], [0.0, 13.06, 9.94], [1.98, 7.76, 10.67], [3.95, 10.18, 11.31], [1.98, 13.66, 12.22], [1.98, 8.47, 12.86], [1.98, 10.78, 13.49], [0.0, 11.99, 13.82], [0.0, 14.3, 14.44], [0.0, 9.11, 15.09], [1.98, 12.63, 16.04], [0.01, 14.96, 16.67], [1.97, 9.74, 17.4], [-0.0, 11.04, 17.7], [0.01, 13.34, 18.39], [3.93, 8.08, 18.93], [1.98, 11.68, 19.93], [0.26, 14.07, 20.76], [1.93, 7.32, 21.02], [-0.04, 10.07, 21.63], [3.86, 12.58, 33.48], [1.88, -0.02, 33.48], [3.86, -0.02, 32.09], [1.88, 13.84, 31.4], [1.88, 11.32, 31.4], [3.86, 12.58, 30.7], [3.86, -0.02, 29.32], [1.88, 12.58, 29.32], [3.86, 12.58, 27.93], [1.88, 11.32, 27.23], [1.87, 13.82, 27.22], [3.86, 10.06, 26.52], [3.83, 12.63, 25.07], [1.85, -0.06, 25.12], [3.86, -0.1, 23.3], [1.83, 13.67, 23.0], [1.91, 11.25, 22.95], [3.87, 12.34, 22.22], [3.86, 7.54, 33.48], [1.88, 10.06, 33.48], [3.86, 10.06, 32.09], [1.88, 8.8, 31.4], [1.88, 6.28, 31.4], [3.86, 7.54, 30.7], [3.86, 10.06, 29.32], [1.88, 7.54, 29.32], [3.86, 7.54, 27.93], [1.88, 6.3, 27.28], [1.88, 8.8, 27.23], [3.87, 5.01, 26.63], [3.88, 7.51, 25.03], [1.89, 10.05, 25.18], [3.87, 10.11, 23.93], [1.91, 8.85, 22.99], [1.91, 6.33, 23.07], [3.9, 7.83, 22.01], [3.86, 2.5, 33.48], [1.88, 5.02, 33.48], [3.86, 5.02, 32.09], [1.88, 3.76, 31.4], [1.88, 1.24, 31.4], [3.86, 2.5, 30.7], [3.86, 5.02, 29.32], [1.88, 2.5, 29.32], [3.86, 2.5, 27.93], [1.87, 1.21, 27.23], [1.88, 3.74, 27.28], [3.84, -0.06, 26.61], [3.83, 2.38, 25.12], [1.9, 5.04, 25.3], [3.88, 4.9, 24.19], [1.91, 3.93, 23.15], [1.87, 1.36, 23.26], [3.89, 3.05, 22.27]], "largest_force_eV_per_A": 0.074}, "notes_on_the_results": {"warnings": ["The joined cell has rearranged, moving an atom of Si in YSi₂ by 2.6 Å, and another search could end elsewhere.", "The crystals have begun to react or mix, and the values include that. These atoms have lost at least half of their shortest bonds to their own crystal, and are bonded to the other: 2 Si of YSi₂ (from Si to Co)."]}, "run_times": ["structure search with the learned potential PET-MAD and D3 (102 atoms): 350 s on 16 vCPUs (AMD EPYC).", "r²SCAN+rVV10 relaxation of a slab in our DFT code, 8 runs (48 to 102 atoms): 32 to 3,226 s each on 16 vCPUs (AMD EPYC, Intel Xeon).", "r²SCAN+rVV10 single point of a slab in our DFT code, 3 runs (102 atoms): 188 to 342 s each on 60 vCPUs (AMD EPYC, Intel Xeon).", "r²SCAN+rVV10 single point of a slab in our DFT code, 4 runs (48 to 54 atoms): 23 to 36 s each on 16 vCPUs (AMD EPYC)."]}